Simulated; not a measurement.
{"formula": "RbMg2Zn2P3", "space_group": "R-3m", "property": "spin–orbit splittings at the band edges", "method": {"name": "r²SCAN with spin–orbit coupling", "program": "dft", "known_error": "In our tests on 11 semiconductors with no atom heavier than tellurium, r²SCAN's split-off energies were typically 5% under the measured ones (in Carrier and Wei, arXiv:cond-mat/0403409), while its gaps are usually too narrow, and its spin splittings have had only one test against measurement (Sakano et al., arXiv:1205.3005)."}, "notes": ["The bands, and so the gap, were made self-consistent with spin–orbit coupling, with no atom moved.", "The crystal has an inversion, which with time reversal keeps every level twofold, so no band's spins are split."], "structure": {"cell": {"a": 4.232, "c": 34.686}, "sites": [["Rb", "3a", 0, 0, 0], ["Mg", "6c", 0, 0, 0.4208], ["Zn", "6c", 0, 0, 0.1954], ["P", "3b", 0, 0, 0.5], ["P", "6c", 0, 0, 0.2624]], "relaxed_in": "r²SCAN", "starting_structure": "a calculated one, made by putting other elements into a structure from the Materials Project or the Crystallography Open Database and relaxing it with the learned potential PET-OMat"}, "values": {"r²SCAN_gap_without_the_coupling_eV": 0.56, "r²SCAN_gap_with_the_coupling_eV": 0.54, "valence_top_at": "Γ", "conduction_bottom_at": "Γ", "valence_spin_splitting_meV": 0, "valence_spin_splitting_coefficient_α_eV_Å": 0, "conduction_spin_splitting_meV": 0, "conduction_spin_splitting_coefficient_α_eV_Å": 0}, "ground_state": {"method": "r²SCAN", "program": "dft", "energy_above_hull_meV_per_atom": 55, "magnetic_order": "none"}, "notes_on_the_results": {"notes": ["Without the coupling, neither edge is a threefold level that lies clear of the other bands, so no split-off energy is given.", "The remaining notes are on the crystal's structure and ground state.", "At its size, the gap in r²SCAN is typically 20 to 40% too narrow, by our tests, and can be under half the real one."]}, "run_times": {"this_property": ["r²SCAN+SOC single point with band energies (8 atoms, 100 k-points, with a search for the band edges over many further k-points): 13 s on 16 vCPUs (Intel Xeon)."]}}